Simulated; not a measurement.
{"formula": "Ca2Au5Zn5", "space_group": "Pmmm", "property": "plasma frequency and Fermi velocity", "method": {"name": "r²SCAN", "program": "The DFT code and BoltzTraP2 26.3.1", "known_error": "In our tests on 28 metals, its plasma frequencies missed the measured ones by 13% in the median and were mostly too high, most of all in the magnets Fe and FeSn, at 1.7 and 2.6 times the measured."}, "notes": ["BoltzTraP2 interpolated the bands from 2796 irreducible k-points. The sums over the Fermi surface are at 300 K, without spin–orbit coupling. The plasma frequency is Drude's, unscreened. All electrons are taken to have one mean free path λ, which isn't calculated. Correlations that make electrons heavier are left out."], "structure": {"cell": {"a": 4.4, "b": 5.325, "c": 9.563}, "sites": [["Ca", "1a", 0, 0, 0], ["Ca", "1g", 0, 0.5, 0.5], ["Au", "1d", 0.5, 0, 0.5], ["Au", "2q", 0, 0, 0.3158], ["Au", "2r", 0, 0.5, 0.1654], ["Zn", "1f", 0.5, 0.5, 0], ["Zn", "4v", 0.5, 0.2516, 0.2492]], "relaxed_in": "r²SCAN", "starting_structure": "a calculated one from the Alexandria database"}, "values": {"plasma_frequency_eV": 6.28, "rms_fermi_velocity_1e5_m_per_s": 8.51, "resistivity_times_mean_free_path_1e-16_ohm_m2": 11.6, "lowest_plasma_frequency_eV": 5.4, "highest_plasma_frequency_eV": 7.51, "resistivity_times_mean_free_path_along_best_axis_1e-16_ohm_m2": 8.69, "resistivity_times_mean_free_path_along_worst_axis_1e-16_ohm_m2": 15.0}, "ground_state": {"method": "r²SCAN", "program": "dft", "energy_above_hull_meV_per_atom": 17, "magnetic_order": "none"}, "notes_on_the_results": {"notes": ["The plasma frequency is 7.51 eV along a, 5.73 along b and 5.40 along c, with a root mean square of 6.28. On their own k-mesh, these sums have 0.39 states per eV and atom at the Fermi level.", "The resistivity times λ is 8.69 × 10⁻¹⁶ Ω m² along a, 13.2 along b and 15.0 along c, with a harmonic mean of 11.6."]}, "run_times": {"this_property": ["r²SCAN single point with band energies, 11 runs (12 atoms, 210 k-points): from 11 s (bands at 72 k-points) to 38 s (bands at 932 k-points) on 16 vCPUs, summing to 4.6 min.", "BoltzTraP2, band interpolation and Boltzmann transport, 5 runs (12 atoms, 6 bands): from 8 s (72 irreducible k-points) to 69 s (2,796 irreducible k-points) on 4 vCPUs (AMD EPYC), summing to 2.0 min.", "Together these used 82 vCPU-minutes."]}}